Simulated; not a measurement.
{"film": "amorphous In–Ga–Zn oxide (In:Ga:Zn = 3:2:1)", "defect": "two H in an oxygen vacancy", "method": "Plane-wave PAW DFT in VASP 6.6.1, with the potentials In_d, Ga_d_GW, Zn, O and H, at 450 eV, in a periodic amorphous cell of about 72 metal atoms, made self-consistent at the one k-point (¼, ¼, ¼). Each run begins with a rough one in PBEsol, which in a charged cell gives a BRMIX warning, as it starts from neutral atoms. Every run is a single point at a structure that r²SCAN relaxed in our DFT code, in a cell that a learned potential had quenched. A defect's structure is a minimum from a search about one site. It needn't be the lowest there, nor its charge the stable one. The cell has one defect for about 100 O, and a uniform background cancels any charge. Its O are matched to the perfect film's by the least movement, which also names any vacant site, and a distance from the defect is from the nearest of that site and its H. r²SCAN and LAK are meta-GGAs, and HSE06 is a screened hybrid. A shift is a core electron's binding energy, as XPS sees it, less its element's mean in the perfect cell. An initial-state shift has no hole, and is that of the depth of r²SCAN's 1s level, for the metals too. A shift with the hole comes from the cost in total energy of taking an electron from one atom's O 1s, In 3d, Ga 2p or Zn 2p shell and out of the cell, while the valence electrons relax, without spin, and the atoms and the other core electrons are held. That cost less the 1s level's depth is set against its mean over eight O, or two atoms of that metal, drawn at random from the perfect cell, and the difference is added to the initial-state shift. A defect's cell is aligned with the perfect one on the levels of the half of the atoms that lie furthest from the defect. The atoms described are any hydroxyl's O, the nearest metal to any H on metal and, where electrons are trapped, the nearby metal or pair of metals whose spheres gain most s electrons in r²SCAN. Beside an H, those must also match the metals that hold the electrons in our DFT code. If that leaves no O or no metal, the most changed one is added, which is that within 4 Å whose 1s level the defect moves most, up or down. In, Ga and Zn count as bonded to O within 2.65, 2.35 and 2.5 Å, and to H within 2.45, 2.2 and 2.25, and H to O within 1.3.", "film's_making": "The film is modelled by 8 cubic, periodic and stoichiometric cells of 174 atoms, with no surface and no hydrogen of their own. A learned potential cooled each from a melt, at 10 K/ps from 1,900 to 700 K, at no pressure. r²SCAN relaxed the cells to zero pressure, though a cube keeps a shear stress of about 1 GPa, and aged them: it put a vacancy (neutral, and +2) or a proton at each O, or a hydride beside each metal atom, relaxed, undid that and relaxed again, and kept any form that was over 0.04 eV lower with no O–O or metal–metal bond. A wider search can still find lower ones. A sputtered or ALD film isn't made so, and its structure may differ.", "known_errors": "An initial-state shift can have the wrong sign beside a defect: in our first 450 or so defects, r²SCAN's hole added 0.4 to 1.0 eV at a hydroxyl, and took 0.3 to 1.0 eV from a metal with trapped electrons, 0.2 ± 0.1 from a hydride's metal and 0.1 ± 0.2 from an O beside a vacancy. Beside a charged defect that was alone, with no free carriers, the shifts would be roughly 0.2 eV higher for each positive charge and lower for each negative one, which can be 100% of them, and that isn't added. The few drawn atoms leave the zero of the shifts with a hole unsure by about 0.04 eV, or 8% of a shift of 0.5 eV. In five defects' cells, a cutoff of 600 eV or four k-points moved r²SCAN's shifts by at most 0.01 eV, or 2% of their mean size. Between gases, such shifts were within about 5% of those of PySCF with all electrons, though each metal had only two or three gases. No larger cell was tried, and no second code has repeated a film.", "lab_check": "Against hydroxyls' measured O 1s shifts in eight crystalline hydroxides and oxyhydroxides, r²SCAN's were 14% (0.16 eV) off on average, mostly too small, which passes our bar of 25%. LAK's and HSE06's were 12% off. In amorphous InGaZnO₄, ZnGa₂O₄ and ZnAl₂O₄, seven separations of O 1s from a metal's line, less the same in that metal's own oxide, were 92% (0.23 eV) off in r²SCAN, which misses that bar, though the sources themselves scatter by 0.1 to 0.3 eV. The shifts of metal–metal bonds in GaSe and InSe had the right sign and were 33% too small, but are too few for a test. No shift at a vacancy or a hydride was checked.", "series": "XPS shifts: pairs of H in oxygen vacancies in amorphous In–Ga–Zn oxide (In:Ga:Zn = 3:2:1)", "cell": {"name": "cell 8, site 126", "atoms_with_no_defect": "In36 Ga24 Zn12 O102", "side_Å": 13.08, "film's_density_g/cm³": 6.15}, "charge": "+2", "hydrogen_is": "one H on metal and a hydroxyl", "metals_about_the_vacant_site_in_the_perfect_film": "InGa2", "atoms_within_4_Å_of_the_defect_or_described_below,_by_their_numbers_in_this_cell,_xyz_in_Å": "the vacant site: -3.19 -1.90 1.72; H 173: 0.00 0.00 0.00; H 174: -1.42 -2.88 2.21; O 147: -1.78 -3.39 3.06; O 93: -0.82 -2.05 1.26; Ga 56: -0.28 -0.31 -1.47; Ga 49: -3.74 -3.85 2.97; Ga 50: -1.03 -0.45 2.10; O 155: -3.77 -4.20 1.09; In 11: -3.97 0.08 0.35; Ga 41: -1.18 -5.11 3.46; In 15: 0.93 -3.13 1.16; O 135: -2.36 0.59 1.52; O 171: 2.57 0.32 0.66; O 131: 0.46 0.63 2.57; O 132: -3.94 -2.44 4.25; O 170: -1.28 -0.77 3.96; O 118: -0.46 1.29 -2.45; O 120: 0.68 -4.67 2.73; O 142: -4.23 -1.60 -0.89; O 80: 1.30 -0.78 -2.45; O 79: -5.70 -0.47 1.48; In 27: 0.41 -2.27 4.48; O 75: -1.49 -1.48 -2.12; O 141: 1.13 2.90 0.18; Ga 36: 2.14 -0.22 2.30; In 5: -3.49 -3.58 -0.96; Zn 68: 0.54 2.70 -1.60; In 19: 2.99 -0.58 -1.17; Ga 42: -2.52 -1.65 5.03; O 74: 1.71 -2.01 2.83; In 21: -6.47 -2.16 2.29; O 123: -3.14 -5.45 3.71; In 2: 0.32 2.80 2.01; O 151: 2.41 -2.54 -0.23; O 157: -5.70 -3.96 3.15; O 119: -1.31 -6.45 2.16; O 144: -1.20 -2.74 5.86; O 97: 0.75 -4.88 -0.06; Zn 66: -3.02 -6.11 1.25; O 158: -3.29 1.11 -1.46; O 99: -1.57 -4.16 -1.51; In 9: 3.10 2.42 0.53", "atoms": [{"line": "O 1s of atom 147", "is": "a hydroxyl's O", "neighbours_(and_how_many_O_each_metal_has)": "Ga at 1.86 Å (5 O), Ga at 2.02 Å (5 O); H at 1.054 Å", "from_the_defect_Å": 1.05, "in_the_perfect_film": "Ga at 1.92 Å (5 O), Ga at 2.20 Å (5 O), In at 2.20 Å (6 O), In at 2.30 Å (6 O)", "moved_from_there_Å": 1.02, "initial-state_shift_in_r²SCAN_eV": 0.55, "of_which_the_change_from_the_perfect_film_eV": 0.3, "shift_with_the_hole_eV": {"r²SCAN": 1.0, "LAK": 1.09, "HSE06": 1.0}}, {"line": "Ga 2p of atom 56", "is": "the nearest metal to an H on metal", "neighbours": "O at 1.81, 1.88 and 1.92 Å; H at 1.53 Å; nearest metal Zn at 2.75 Å", "from_the_defect_Å": 1.53, "in_the_perfect_film": "O at 1.83, 1.84, 1.86 and 1.95 Å; nearest metal Zn at 2.87 Å", "moved_from_there_Å": 0.56, "initial-state_shift_in_r²SCAN_eV": 0.15, "of_which_the_change_from_the_perfect_film_eV": -0.16, "shift_with_the_hole_eV": {"r²SCAN": 0.09, "LAK": 0.06, "HSE06": 0.06}}], "other_atoms_within_4_Å": {"columns": "the atom (and its neighbours), its distance from the defect in Å, its initial-state shift in r²SCAN, and the change in that from the perfect film, in eV", "rows": ["O 93 (InGa, was InGa2) 1.40 0.05 -0.34", "Ga 49 (5 O) 2.38 0.33 0.28", "Ga 50 (4 O, was 5 O) 2.38 0.28 0.29", "O 155 (In2GaZn) 2.46 0.38 0.42", "In 11 (5 O, was 6 O) 2.53 0.14 0.23", "Ga 41 (5 O) 2.56 0.23 0.03", "In 15 (5 O, was 6 O) 2.58 0.43 0.10", "O 135 (In2Ga) 2.63 0.19 0.63", "O 171 (In2Ga) 2.67 -0.41 -0.05", "O 131 (In2Ga2, was In2Ga) 2.69 0.88 1.16", "O 132 (InGa2) 2.70 0.48 0.49", "O 170 (In2Ga2) 2.74 0.69 0.30", "O 118 (InGaZn2, was GaZn2) 2.80 0.09 0.27", "O 120 (In3Ga) 2.80 0.49 0.35", "O 142 (In4) 2.82 0.77 0.30", "O 80 (InGa2Zn) 2.88 0.74 0.10", "O 79 (In3) 2.89 0.17 0.14", "In 27 (5 O, was 6 O) 2.97 0.66 0.48", "O 75 (InGa2) 2.99 0.15 0.17", "O 141 (In2Zn) 3.11 -0.43 0.09", "Ga 36 (4 O) 3.15 -0.04 0.34", "In 5 (5 O) 3.18 0.54 0.13", "Zn 68 (4 O) 3.18 -0.55 0.17", "In 19 (6 O) 3.26 -0.07 0.04", "Ga 42 (4 O) 3.26 0.55 0.30", "O 74 (In3Ga) 3.30 0.85 0.27", "In 21 (5 O) 3.34 0.24 0.06", "O 123 (InGa2) 3.44 0.04 0.06", "In 2 (6 O) 3.46 0.25 0.17", "O 151 (In2Ga2) 3.51 0.11 0.26", "O 157 (In3Ga) 3.55 0.53 0.17", "O 119 (In2GaZn) 3.57 0.62 0.23", "O 144 (In2GaZn) 3.66 0.82 0.28", "O 97 (In2Ga2) 3.72 0.64 0.18", "Zn 66 (4 O) 3.73 0.28 0.18", "O 158 (In4) 3.76 -0.17 0.38", "O 99 (InGa2) 3.94 0.23 0.14", "In 9 (6 O) 3.96 -0.30 -0.01"]}, "initial-state_shifts_in_r²SCAN_of_the_cell's_100_O_other_than_a_hydroxyl's": {"mean_change_from_the_perfect_film_of_the_23_within_4_Å_eV": 0.26, "greatest_eV": {"here": 1.22, "at_the_same_sites_in_the_perfect_film": 1.36}, "number_over_+0.8_eV": {"here": 5, "at_the_same_sites_in_the_perfect_film": 2}}, "rough_addition_to_the_shifts_beside_the_defect_if_it_were_alone,_with_no_background_or_free_carriers,_as_a_point_charge_in_the_film's_calculated_static_permittivity_eV": 0.37, "mean_seconds_for_one_hole_on_16_vCPUs,_with_the_last_two_starting_from_r²SCAN's_orbitals": {"the start in PBEsol": 272, "r²SCAN": 468, "LAK": 634, "HSE06": 3393}, "run_times": ["r²SCAN ground state, with core levels and field gradients, in VASP, 2 runs (174 to 175 atoms): 554 to 703 s each on 16 vCPUs (AMD EPYC, Intel Xeon).", "single points with a core hole in r²SCAN, then LAK, then HSE06, in VASP, 2 runs (175 atoms): 4,018 to 5,518 s each on 16 vCPUs (AMD EPYC).", "LAK ground state, with core levels and field gradients, in VASP (175 atoms): 941 s on 16 vCPUs (AMD EPYC).", "HSE06 ground state, with core levels and field gradients, in VASP (175 atoms): 4,094 s on 16 vCPUs (AMD EPYC)."]}